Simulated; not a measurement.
{"formula": "Y8CuZn2", "space_group": "C2/m", "property": "magnetic ordering temperature, exchange couplings and magnons", "method": {"name": "r²SCAN linear response, with a classical Monte Carlo", "program": "The DFT code and UppASD 6.0.2"}, "notes": ["The spins are turned slightly, with all the electrons free to relax, and the energy is mapped on E = −Σ J e·e over pairs of unit vectors, so a positive J favours parallel spins.", "The response is on a k-mesh of 384 points, with 122 empty bands and a smearing of 0.1 eV.", "The model leaves out anisotropy, which can hold a collinear order against a small gain.", "The Curie–Weiss temperature is much rougher than an ordering temperature, and can have the wrong sign where couplings compete.", "A coupling's neighbours are the number of such pairs that an atom of its first site has, on average.", "An element's sites are numbered as they come in the structure."], "caution": "Some of these results are doubtful; see the notes after them.", "values": {"curie_temperature_K": null, "mean_field_temperature_K": null, "curie_weiss_temperature_K": 48, "model_keeps_the_order": false, "magnon_bandwidth_meV": null, "mean_spins_with_what_they_induce_μB": {"Y1": 0.36}, "chief_couplings": [{"pair": "Y1–Y1", "distance_Å": 3.49, "neighbours": 1, "J_meV": 6.99}, {"pair": "Y1–Y1", "distance_Å": 5.98, "neighbours": 1, "J_meV": 0.43}, {"pair": "Y1–Y1", "distance_Å": 6.1, "neighbours": 2, "J_meV": 0.14}, {"pair": "Y1–Y1", "distance_Å": 6.2, "neighbours": 2, "J_meV": 0.24}, {"pair": "Y1–Y1", "distance_Å": 7.88, "neighbours": 2, "J_meV": 0.94}, {"pair": "Y1–Y1", "distance_Å": 8.5, "neighbours": 4, "J_meV": 0.68}, {"pair": "Y1–Y1", "distance_Å": 8.97, "neighbours": 1, "J_meV": 0.66}]}, "structure": {"cell": {"a": 17.837, "b": 5.123, "c": 6.777, "beta": 106.96}, "sites": [["Y", "4i", 0.0901, 0, 0.4477], ["Y", "4i", 0.1642, 0, 0.9752], ["Y", "4i", 0.2998, 0, 0.6774], ["Y", "4i", 0.4716, 0, 0.2128], ["Cu", "2a", 0, 0, 0], ["Zn", "4i", 0.3159, 0, 0.2732]], "relaxed_in": "r²SCAN", "starting_structure": "a calculated one from the Alexandria database"}, "ground_state": {"method": "r²SCAN", "program": "dft", "energy_above_hull_meV_per_atom": 53, "magnetic_order": "ferromagnetic", "kind_of_order_is_decided_in_this_method": false}, "notes_on_the_results": {"notes": ["No d or f shell in it has a moment of over 0.25 μB, so the model takes the atoms with the largest moments for its spins. Such moments needn't act as rigid spins, so its temperatures may be far off.", "In this calculation it is a metal.", "All of one atom's couplings add up to: Y1 +12.5 meV. The model fades them out between 7 and 14 Å, and each sum is of the faded ones, though the chief couplings are given whole.", "Cooled in UppASD, the model ends in another collinear order, 0.62 meV per spin below this order. That gain is 9.0% of the cooled state's energy. In that state the Y1–Y1 pairs at 8.38 Å that are parallel in this order have a mean cosine of −1.00, and the Y1–Y1 pairs at 9.28 Å that are parallel in this order have a mean cosine of −1.00.", "In a classical Monte Carlo (UppASD) the cooled state orders at 32 K, against 53 K in mean field. Since that state isn't the collinear order that was calculated, neither of its temperatures is given as a value. Couplings from small turns may not hold so far from the calculated order, so they suggest only that turning some spins would lower it. Moments this small change their size as they turn, which the model leaves out, so the temperatures may be wrong by a factor of two or more.", "The remaining notes are on the crystal's structure and ground state.", "The magnetic order is undecided, since a rougher run with opposed spins, which are slight within the atomic spheres, ended near or below parallel spins and wasn't followed up. DFT often gives a metal weak moments that the real one lacks, so this one's may not be real."]}, "run_times": {"this_property": ["r²SCAN single point (11 atoms, 64 k-points, spin-polarised, light settings): 22 s on 4 vCPUs (Intel Xeon).", "r²SCAN single point with exchange couplings (11 atoms, 384 k-points, spin-polarised): 34 min on 16 vCPUs (AMD EPYC).", "UppASD, classical Heisenberg Monte Carlo temperature scan with the model's ground state (2 spins and 74 couplings per cell, supercells of some thousands of spins): 31 s on 16 vCPUs (AMD EPYC).", "Together these used 9.2 vCPU-hours."]}}